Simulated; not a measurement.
{"formula": "Ba2LaWO6", "space_group": "P2_1/c", "property": "effective masses", "method": {"name": "r²SCAN+U without spin–orbit coupling or phonons, as the bare bands' conductivity masses, averaged over each edge's carriers at 300 K", "program": "The DFT code and BoltzTraP2 26.3.1"}, "notes": ["A carrier's mass is the harmonic mean over directions.", "The distance to the next band is the least at one k-point, among the states within 0.1 eV of the edge.", "A density-of-states mass is that of one band with both spins which would hold as many carriers.", "Spin–orbit coupling on its heavy atoms can change the masses markedly.", "The moments are held in their order, which a real crystal may have lost at 300 K. Another order, even of nearly the same energy, can halve or double a heavy mass.", "These masses can depend strongly on the U, and with the same U two codes differed by a quarter in one of our tests. Real carriers in such a crystal may hop as small polarons, which are left out.", "Coordinates of k are in the reciprocal axes of the conventional cell.", "The remaining notes are on the crystal's structure and ground state.", "The gap in r²SCAN+U may be too narrow, but a U on Mo or W can also open a gap in a crystal that is really a metal.", "The magnetic orders were compared without spin–orbit coupling, which is strong on W, and can change which is lowest.", "r²SCAN+U can choose the wrong magnetic order, or give one to a crystal that really has none.", "A U can give moments to a compound with one d electron that really has none, as it does the metal SrVO₃, and VO₂, whose ions really pair.", "With a U, an order of the d orbitals can distort a crystal far more than it really does."], "caution": "Some of these results are doubtful; see the notes after them.", "structure": {"cell": {"a": 6.122, "b": 6.054, "c": 10.57, "beta": 124.91}, "sites": [["Ba", "4e", 0.2543, 0.0171, 0.7532], ["La", "2a", 0, 0, 0], ["W", "2d", 0.5, 0, 0.5], ["O", "4e", 0.2126, 0.006, 0.2708], ["O", "4e", 0.282, 0.6951, 0.0282], ["O", "4e", 0.3292, 0.2393, 0.0305]], "relaxed_in": "r²SCAN+U (U = 3 eV on W)", "starting_structure": "a calculated one from the Materials Project"}, "values": {"electron_mass_mₑ": 0.86, "electron_masses_by_direction_mₑ": {"along b": 0.59, "at 3° from a": 0.64, "at 3° from the normal to the ab plane": 4.8}, "electron_density_of_states_mass_mₑ": 0.73, "effective_density_of_conduction_states_at_300_K_per_cm3": 1.6e+19, "conduction_bottom_at": "Γ", "distance_to_the_next_conduction_band_of_its_spin_eV": 0.03, "distance_to_the_conduction_bottom_of_the_other_spin_eV": 0.38, "hole_mass_mₑ": 4.3, "hole_masses_by_direction_mₑ": {"normal to the ab plane": 2.6, "along b": 4.2, "along a": 13}, "hole_density_of_states_mass_mₑ": 5.9, "effective_density_of_valence_states_at_300_K_per_cm3": 3.6e+20, "valence_top_at": "zone-boundary point k = (0.5, 0, 0)", "distance_to_the_next_valence_band_of_its_spin_eV": 0.0, "distance_to_the_valence_top_of_the_other_spin_eV": 2.4}, "ground_state": {"method": "r²SCAN+U", "program": "dft", "energy_above_hull_meV_per_atom": 32, "magnetic_order": "ferromagnetic", "kind_of_order_is_decided_in_this_method": false}, "notes_on_the_results": {"notes": ["Two bands of one spin meet at the valence top, to within 5 meV.", "The remaining notes are on the crystal's structure and ground state.", "The crystal's relaxation moved far from the starting structure.", "The crystal's relaxation began in space group Pn-3 with 40 atoms in the primitive cell, and didn't keep that symmetry.", "The lowest calculated mixture of competing phases rests on the fitted energy of W, with which that metal's compounds are usually off by 0.1 eV for each of its atoms, and seldom by over 0.3. Alloys and other metal-rich compounds of W are left out in r²SCAN+U, and one of them might lower the mixture.", "The magnetic order is undecided, since the lowest states are too close to rank with confidence.", "The gap depends on the order: in r²SCAN+U and on the same k-points, another state, with opposed spins and no net moment, has a gap that is 0.20 eV wider."], "on_the_method": {"known_error": "We have no test on magnets or on bands as narrow as its holes', whose masses depend strongly on the functional and the U, and whose real carriers often hop as small polarons."}}, "run_times": {"this_property": ["r²SCAN+U single point with band energies, 6 runs (20 atoms, 108 k-points, spin-polarised): from 43 s (bands at 85 k-points) to 1.8 min (bands at 320 k-points) on 16 vCPUs (Intel Xeon), summing to 7.5 min.", "BoltzTraP2, band interpolation and Boltzmann transport (20 atoms, 6 bands, 612 irreducible k-points): 6 s on 4 vCPUs (Intel Xeon).", "Together these used 2.0 vCPU-hours."]}}